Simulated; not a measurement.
{"formula": "ScSe3", "space_group": "Cmcm", "property": "electron–phonon coupling and superconductivity", "method": {"name": "An attempt at harmonic phonons and their coupling to the electrons by linear response in r²SCAN, without spin–orbit coupling", "program": "dft", "known_error": "In our tests, several metals that have been made had an imaginary phonon in PBEsol, and of the 48 that didn't, three had one in r²SCAN."}, "notes": ["The second relaxation and the linear response have no dispersion forces."], "structure": {"cell": {"a": 3.785, "b": 23.4, "c": 3.805}, "sites": [["Sc", "4c", 0, 0.1722, 0.25], ["Se", "4c", 0, 0.2931, 0.25], ["Se", "4c", 0, 0.5753, 0.25], ["Se", "4c", 0, 0.9247, 0.25]], "relaxed_in": "r²SCAN+rVV10", "starting_structure": "a calculated one from the Alexandria database"}, "values": {"electron_phonon_coupling_lambda": null, "superconducting_temperature_K": null}, "ground_state": {"method": "r²SCAN+rVV10", "program": "dft", "energy_above_hull_meV_per_atom": 84, "magnetic_order": "none"}, "notes_on_the_results": {"notes": ["No value is given. In r²SCAN it has an imaginary harmonic phonon, of 8.9i meV at q = (0.33, 1, 0) in the reciprocal axes of the cell that is given. The crystal may distort, or be held by its atoms' own motion, or the functional may be wrong. In that phonon, Se has 99% of the atoms' mean square displacement. That displacement is 100% along c. Of the mean square motion between Se and its nearest neighbours (Sc and Se), 50% is along the bonds and the rest across them. For the linear response, the crystal was first relaxed again in r²SCAN, where its volume is 3.0% larger."]}, "run_times": {"this_property": ["r²SCAN single point (8 atoms, 60 k-points): 4 s on 4 vCPUs (AMD EPYC).", "r²SCAN relaxation, 2 runs (8 atoms): 7 s (240 k-points, 6 steps) and 9 s (640 k-points, 3 steps) on 16 vCPUs (AMD EPYC).", "r²SCAN DFPT electron–phonon coupling with its ground state, Boltzmann resistivity and Eliashberg equations, stopped early after an imaginary phonon (8 atoms, 243 k-points, 9-point q-mesh): 3.3 min on 60 vCPUs (Intel Xeon).", "Together these used 3.4 vCPU-hours."]}}